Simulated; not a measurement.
{"formula": "Mn3O4F2", "space_group": "Cm", "property": "refractive index and optical absorption", "method": {"name": "r²SCAN+U by independent particles, moved to HSE06's gap, without excitons, local fields, phonons or spin–orbit coupling", "program": "dft", "known_error": "We have no test on magnets, and in our tests on 54 other crystals with direct gaps over 1.2 eV, it missed the refractive index measured below the gap by 3% on average."}, "notes": ["The onsets share the error of HSE06's gap. In our tests on 44 magnetic insulators of 3d metals, HSE06 missed the measured gap, mostly an edge of absorption, by 0.7 eV on average, and was usually too wide.", "The remaining notes are on the crystal's structure and ground state.", "In our tests on oxides, the gap in r²SCAN with a U missed measured ones by 0.5 eV on average, and was about as often too wide as too narrow.", "r²SCAN+U can choose the wrong magnetic order, or give one to a crystal that really has none."], "caution": "Some of these results are doubtful; see the notes after them.", "structure": {"cell": {"a": 9.235, "b": 6.164, "c": 7.378, "beta": 116.57}, "sites": [["Mn", "2a", 0, 0, 0], ["Mn", "2a", -0.0049, 0, 0.4891], ["Mn", "2a", 0.3147, 0, 0.3435], ["Mn", "2a", 0.3321, 0, 0.817], ["Mn", "2a", 0.6505, 0, 0.6711], ["Mn", "2a", 0.6561, 0, 0.1672], ["O", "2a", 0.1059, 0, 0.2839], ["O", "2a", 0.4133, 0, 0.6226], ["O", "4b", 0.1611, 0.1968, 0.6691], ["O", "4b", 0.3233, 0.3025, 0.3315], ["O", "4b", 0.492, 0.1945, 0.9877], ["F", "2a", 0.2485, 0, 0.0409], ["F", "2a", 0.5391, 0, 0.374], ["F", "2a", 0.7596, 0, 0.9603], ["F", "2a", 0.8881, 0, 0.7084]], "relaxed_in": "r²SCAN+U (U = 1.7 eV on Mn)", "starting_structure": "a calculated one from the Materials Project"}, "values": {"refractive_index_at_long_wavelengths": 2.33, "electronic_permittivity": 5.45, "refractive_index_at_589_nm": 2.69, "refractive_index_at_589_nm_by_polarisation": {"nearly perpendicular to the ab plane": 2.57, "along b": 2.6, "at 3° from a": 2.88}, "birefringence_at_long_wavelengths": 0.2, "birefringence_at_589_nm": 0.312, "abbe_number": null, "onset_of_direct_absorption_at_1_per_μm_eV": 2.33, "onset_above_band_gap_eV": 0.13, "onset_of_direct_absorption_at_10_per_μm_eV": 2.33, "direct_absorption_at_589_nm_per_μm": 0, "efficiency_of_an_ideal_solar_cell_0.5_μm_thick_by_direct_absorption_percent": 14.8}, "ground_state": {"method": "r²SCAN+U", "program": "dft", "energy_above_hull_meV_per_atom": 42, "magnetic_order": "antiferromagnetic"}, "notes_on_the_results": {"notes": ["Every transition is moved up by 1.18 eV, which makes the least direct gap 2.33 eV, as in HSE06. The band gap in HSE06 is 2.21 eV, and without phonons nothing is absorbed between the two.", "The transition across r²SCAN+U's least direct gap is weak: its Kane energy 2|p|²/m is 0.16 eV, as a mean over polarisations. The first transition at that point whose mean Kane energy is 1 eV or more lies 2.01 eV higher. But absorption is strong just above that gap, so the transition across the least direct gap doesn't describe the edge.", "Up to 9 eV, the mean ε₂, smoothed by 0.1 eV, has peaks of 3.6 at 2.4 eV, 2.6 at 3.3 eV and 7.1 at 6.2 eV.", "The mean index rises by 0.0192 from 656 to 486 nm, for an Abbe number of 88.2, which doesn't count, since the crystal absorbs at or near those wavelengths.", "Sunlight (AM1.5G) offers 10.5 mA/cm² above the band gap of 2.21 eV, of which a film 500 nm thick on a mirror, with no reflection at its front, absorbs 8.5 by direct transitions. With only the radiative loss of a perfect absorber with that gap, a film's efficiency would be 14.8%. That is as uncertain as the absorption near the edge.", "The shift exceeds the gap that it corrects, so the strength of the absorption near the edge is uncertain. Where that absorption is strong, the index is uncertain too, even at long wavelengths. In a magnet one shift for all transitions is crude, and those within an ion's own shell, which colour many such crystals, are missing.", "The remaining notes are on the crystal's structure and ground state.", "Another structure of this formula, one from the Materials Project in space group P-1, lies 6 meV per atom below the crystal."]}, "run_times": {"this_property": ["HSE06 single point with band energies (36 atoms, 30 k-points, bands at 7 k-points, spin-polarised): 3.4 min on 32 vCPUs (Intel Xeon).", "r²SCAN+U single point with independent-particle optics (36 atoms, 108 k-points, 316 bands, k·p interpolation between the k-points, spin-polarised): 4.6 min on 16 vCPUs (Intel Xeon).", "r²SCAN+U single point with independent-particle optics (36 atoms, 108 k-points, 1 k-point for the optics, 104 empty bands, spin-polarised): 4.6 min on 16 vCPUs (Intel Xeon).", "Together these used 4.3 vCPU-hours."]}}